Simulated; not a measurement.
{"formula": "BaGa4Ge3", "space_group": "P4/mmm", "property": "electric field gradients and quadrupole couplings", "method": {"name": "r²SCAN", "program": "dft", "known_error": "In our tests on 74 crystals, 83 quadrupole couplings of various elements lay typically 10% from the measured ones, and within 25% four times in five, though small ones can be far off."}, "notes": ["The gradients are for atoms at rest. Vzz is the tensor's principal value of largest size. A coupling is the size of eQVzz/h, for the isotope's tabulated quadrupole moment Q (Stone, IAEA, INDC(NDS)-0833, 2021). A site's number counts its element's sites in the structure's order."], "caution": "Some of these results are doubtful; see the notes after them.", "values": {"sites": {"Ba": {"Vzz_1e21_V_per_m2": -3.04, "asymmetry": 0.0, "isotope": "137Ba", "quadrupole_coupling_size_MHz": 17.3, "highest_NQR_line_MHz": 8.66}, "Ga": {"Vzz_1e21_V_per_m2": -6.62, "asymmetry": 0.31, "Vzz_axis": "along c (towards a neighbouring Ga)", "isotope": "69Ga", "quadrupole_coupling_size_MHz": 27.4, "highest_NQR_line_MHz": 13.9}, "Ge1": {"Vzz_1e21_V_per_m2": -8.33, "asymmetry": 0.0, "isotope": "73Ge", "quadrupole_coupling_size_MHz": 39.5, "highest_NQR_line_MHz": 6.58}, "Ge2": {"Vzz_1e21_V_per_m2": 0.14, "asymmetry": 0.0, "isotope": "73Ge", "quadrupole_coupling_size_MHz": 0.655, "highest_NQR_line_MHz": 0.109}}}, "structure": {"cell": {"a": 4.882, "c": 7.329}, "sites": [["Ba", "1a", 0, 0, 0], ["Ga", "4i", 0, 0.5, 0.3258], ["Ge", "1b", 0, 0, 0.5], ["Ge", "2h", 0.5, 0.5, 0.1763]], "relaxed_in": "r²SCAN", "starting_structure": "a calculated one from the Alexandria database"}, "ground_state": {"method": "r²SCAN", "program": "dft", "energy_above_hull_meV_per_atom": 121, "magnetic_order": "none"}, "notes_on_the_results": {"notes": ["By Löwdin's projections, Ga's p orbital along the axis of Vzz holds 0.72 electrons, and the two across it 0.57 each on average. These counts move charge from anions to cations, so they compare only between sites with like neighbours, and to about 0.03 electron. In our tests an imbalance of under 0.2 electron followed the gradient poorly.", "At Ba, Ge1 and Ge2, a coarser mesh of k-points may change the gradient by up to a quarter, or by 0.04 × 10²¹ V/m² where it is small."]}, "run_times": {"this_property": ["r²SCAN single point with electric field gradients (8 atoms, 2,268 k-points): 13 s on 16 vCPUs (Intel Xeon).", "r²SCAN single point with electric field gradients (8 atoms, 972 k-points): 12 s on 4 vCPUs (AMD EPYC).", "r²SCAN single point (8 atoms, 490 k-points): 29 s on 4 vCPUs (Intel Xeon).", "Together these used 6.2 vCPU-minutes."]}}